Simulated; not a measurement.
{"formula": "Au2VBr6", "space_group": "C2/c", "property": "magnetic ground state among collinear orders", "method": {"name": "r²SCAN+U+rVV10 (U = 1 eV on V)", "program": "dft", "known_error": "On oxides and halides with a U in our tests, it told rightly whether a magnet has a net moment or is an antiferromagnet in 158 of 184, missed measured ordered moments by 0.3 μB on average, and gave an order to 10 of 11 that really have none. Its competing phases and elements may have used any of our builds. Put on one zero, their energies agreed within 0.13 meV per atom in nine of ten, but about one magnetic run in fifty ended in another state."}, "notes": ["The moments are spins alone, and a site's is that within a sphere whose radius is about 0.4 of its atom's shortest bond.", "A label such as Br1 counts that element's sites, in the structure's order.", "The values with spin–orbit coupling rest on a further run, with no atom moved and the spins started along c. All the others leave it out.", "The polarisation is averaged over about 0.1 eV.", "Moments that are too large can reverse the polarisation's sign, as they do in iron."], "caution": "Some of these results are doubtful; see the notes after them.", "structure": {"cell": {"a": 12.63, "b": 13.094, "c": 6.163, "beta": 92.75}, "sites": [["Au", "8f", 0.1178, 0.0022, 0.3145], ["V", "4e", 0, 0.4158, 0.25], ["Br", "8f", 0.1096, 0.4324, 0.6], ["Br", "8f", 0.1225, 0.3011, 0.1072], ["Br", "8f", 0.1223, 0.1444, 0.5707]], "relaxed_in": "r²SCAN+U+rVV10 (U = 1 eV on V)", "starting_structure": "a calculated one from the Alexandria database"}, "values": {"magnetic_order": "ferromagnetic", "kind_of_order_is_decided_in_this_method": false, "net_moment_μB_per_formula_unit": 1.05, "magnetisation_T": 0.048, "site_moments_μB": {"Au": -0.03, "V": 1.34, "Br1": -0.05, "Br2": -0.09}, "spin_polarisation_at_fermi_level_percent": 59, "with_spin_orbit": {"sizes_of_spin_moments_μB": {"V": 1.38}, "net_spin_moment_μB_per_formula_unit": 1.16}, "without_it_on_the_same_k_points": {"sizes_of_spin_moments_μB": {"V": 1.34}, "net_spin_moment_μB_per_formula_unit": 1.09}, "list_of_orders": [{"order": "spins opposed in none of the V–V pairs at 3.79 Å and half at 8.14 Å", "energy_meV_per_magnetic_atom": -0.5}, {"order": "parallel spins", "energy_meV_per_magnetic_atom": 0}, {"order": "spins opposed in none of the V–V pairs at 3.79 Å and all at 8.14 Å", "energy_meV_per_magnetic_atom": 0.0}, {"order": "spins opposed in all of the V–V pairs at 3.79 Å and half at 8.14 Å", "energy_meV_per_magnetic_atom": 13.9}]}, "ground_state": {"method": "r²SCAN+U+rVV10", "program": "dft", "energy_above_hull_meV_per_atom": 93}, "notes_on_the_results": {"notes": ["By their coarse meshes of k-points, the list's energies can be several meV off.", "The magnetic order is undecided, since the lowest states are too close to rank with confidence. One of them has opposed spins and no net moment, and the values are for another.", "This is the lowest state found from 20 collinear starts. The list's distances and energies, per V, are from rougher runs with fewer k-points, on the structure relaxed from parallel spins. With the two compared states relaxed and with the full k-points, the best other state lies within 0.1 meV per V of it. The list leaves out further states, from +14.0 up.", "The electrons with a U may settle in several states, and this is the lowest that a search found in this cell.", "The minority spin has a gap of 1.51 eV, with the Fermi level within 0.05 eV of its lower edge.", "The crystal comes out as a metal with its U, which suits insulators: a U favours moments, and an order of charges or orbitals that would open a gap can be missed."]}}